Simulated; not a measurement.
{"material": "amorphous Ge₃₀Te₃₆Se₃₄", "family": "selector and phase-change alloys", "design": {"base": "Ge", "second": "Se", "second_percent": 34, "third": "Te", "third_percent": 36, "fourth": null, "fourth_percent": 0}, "nominal_atomic_percent": {"Ge": 30.0, "Se": 34.0, "Te": 36.0}, "method": "One cell of this glass, which learned potentials quenched from the melt and DFT then relaxed. One cell's values scatter about the glass's. The melts were cooled under a load, which was chosen to bring six trial glasses near their measured densities. So fast a quench leaves more disorder than a real glass has, and the composition may really crystallise or unmix. VASP then calculated the cells in r²SCAN+rVV10 at one k-point, without spin. A cell counts as relaxed if no force is over 0.15 eV/Å. A learned potential proposes how the ions follow a strain or a field, and directions in which it slides are pinned. That can leave one cell's modulus a fifth too high. The moduli are Voigt's averages, an upper bound. Neighbours are counted within 0.4 Å of the sum of their covalent radii but not across four-membered rings, and their means are over the atoms. The mean bond length averages each kind of bond's median. The formation energy is from the elements' crystals and molecules, whose runs had their own cutoff and k-meshes, with no correction. The electrons' responses are plain r²SCAN's. The spectrum is of independent electrons on a finer mesh, with the empty bands raised by HSE06's shift. Tauc's line is fitted where α is 100,000 to 400,000 per cm. The index is at 1550 nm, from that spectrum alone. The index leaves out the defects' absorption, below the Tauc gap or under 0.25 eV in r²SCAN. A nearly gapless cell's index can be a fifth from the others'.", "check_against_measurements": {"summary": "Against measurements on chalcogenide films and glasses, this method's mean error, and its root-mean-square error in a change, were: density 3% low and 4% (32 cases, and 1 with no value); Young's modulus 14% low and 20% (32 cases); index 7% high and 11% (18 cases); dielectric constant κ 4% high and 24% (8 cases, and 2 with no value); Tauc gap 22% low and 29% (27 cases). Over amorphous materials of all sorts, they were 1% high and 2% for 50 bond lengths, and 1% high and 13% for 53 coordination numbers. Between like materials the Tauc gap did no better than predicting no change. There were too few cases to judge dielectric constant κ. No formation energy or thermal conductivity was compared.", "properties": {"density": {"bar": "met", "least_change_taken_as_resolved": "10%"}, "Young's modulus": {"bar": "missed, with an error in a change of 20%, against a bar of 13% and 44% for predicting no change", "least_change_taken_as_resolved": "22%"}, "refractive index": {"bar": "missed, with an error in a change of 11%, against a bar of 3.5% and 22% for predicting no change", "least_change_taken_as_resolved": "13%"}, "mean bond length": {"bar": "missed, with an error in a change of 2.7% among films, against a bar of 2% and 22% for predicting no change", "least_change_taken_as_resolved": "4%"}, "mean coordination number": {"bar": "missed, with an error in a change of 13% (15% among films), against a bar of 10% and 69% for predicting no change", "least_change_taken_as_resolved": "17%"}}, "failed": {"Tauc gap, between like materials": "an error in a change of 29%, against a bar of 9% and 24% for predicting no change"}}, "atoms_in_the_cell": {"Ge": 30, "Se": 34, "Te": 36}, "density_g_per_cm3": 4.822, "youngs_modulus_gpa": 19.198, "mean_coordination": 2.68, "mean_bond_length_angstrom": 2.519, "formation_energy_ev_per_atom": -0.088, "static_dielectric_constant": 14.859, "refractive_index": 3.157, "tauc_gap_ev": 0.823, "bulk_modulus_gpa": 14.638, "shear_modulus_gpa": 7.491, "electronic_dielectric_constant": 9.313, "hse06_gap_between_levels_at_gamma_ev": 1.25, "failures": [], "structure_from_the_learned_potential": {"cubic_cell_side_angstrom": 14.835, "positions_angstrom": {"Ge": [[7.262, 10.478, 9.792], [12.257, 14.816, 2.817], [4.183, 8.704, 9.317], [4.083, 4.457, 4.492], [13.288, 14.718, 8.957], [12.634, 1.912, 5.728], [7.761, 1.127, 9.211], [10.103, 4.467, 6.303], [7.617, 2.715, 0.079], [6.022, 13.551, 7.898], [6.867, 5.084, 6.841], [9.942, 0.112, 0.04], [4.15, 2.998, 1.11], [0.087, 13.837, 12.124], [1.454, 10.123, 2.017], [1.062, 6.727, 3.79], [8.258, 9.873, 3.187], [8.881, 8.232, 11.12], [1.04, 4.92, 10.651], [10.801, 8.008, 5.262], [12.489, 6.282, 12.096], [6.736, 10.394, 14.149], [8.909, 5.369, 13.858], [3.408, 5.492, 7.886], [1.187, 7.316, 11.331], [14.178, 11.661, 14.832], [2.454, 5.32, 13.828], [14.515, 7.247, 0.761], [3.569, 7.362, 6.227], [4.839, 11.26, 2.646]], "Se": [[6.435, 10.91, 4.348], [14.551, 14.064, 14.53], [9.555, 6.732, 6.881], [2.854, 7.517, 13.002], [5.316, 2.874, 3.222], [5.452, 1.884, 14.321], [2.063, 7.77, 1.852], [13.998, 8.12, 12.273], [11.053, 13.317, 1.428], [7.663, 11.816, 7.902], [4.948, 9.688, 0.924], [4.551, 3.647, 6.749], [7.831, 4.842, 1.09], [13.357, 0.563, 11.253], [7.961, 7.497, 3.21], [13.708, 6.445, 3.065], [1.209, 4.697, 8.278], [2.713, 11.118, 3.741], [4.171, 5.313, 0.627], [13.131, 2.152, 8.057], [13.02, 7.956, 6.127], [5.05, 10.476, 10.681], [7.715, 8.296, 9.047], [12.114, 4.162, 5.1], [1.365, 8.076, 5.689], [9.0, 10.615, 11.453], [0.323, 4.995, 14.795], [4.09, 12.908, 6.599], [8.136, 3.736, 5.206], [8.643, 3.21, 12.822], [1.773, 4.448, 3.985], [8.532, 1.169, 1.629], [4.922, 6.664, 4.39], [4.783, 9.197, 7.062]], "Te": [[7.262, 0.631, 6.691], [12.215, 11.273, 13.188], [1.603, 8.981, 9.4], [5.922, 12.992, 14.038], [0.092, 1.541, 4.568], [10.78, 6.744, 10.233], [14.485, 13.777, 3.724], [2.766, 3.513, 11.979], [13.488, 4.08, 11.171], [11.707, 1.895, 14.122], [13.066, 11.792, 6.724], [1.835, 1.864, 1.211], [12.923, 2.26, 1.719], [7.347, 7.241, 12.972], [5.883, 14.503, 10.353], [2.596, 14.359, 11.645], [11.381, 6.119, 14.435], [13.748, 10.701, 2.405], [4.18, 14.742, 4.827], [8.358, 14.122, 12.843], [10.428, 6.933, 2.949], [2.078, 0.801, 9.278], [11.206, 13.28, 8.464], [7.648, 3.802, 9.304], [0.583, 13.576, 8.023], [9.991, 0.441, 10.484], [1.742, 10.735, 14.338], [12.574, 9.464, 8.134], [10.789, 0.291, 4.944], [14.187, 11.457, 11.281], [4.722, 6.194, 9.978], [10.013, 10.466, 5.029], [8.92, 10.691, 0.846], [2.498, 14.017, 0.659], [5.169, 13.84, 2.007], [10.367, 3.168, 8.577]]}}, "structure_relaxed_by_dft": {"cubic_cell_side_angstrom": 14.823, "positions_angstrom": {"Ge": [[7.174, 10.501, 9.671], [12.333, 0.187, 2.935], [4.099, 8.712, 9.274], [4.157, 4.42, 4.432], [13.296, 14.696, 9.147], [12.711, 1.898, 5.974], [7.76, 0.978, 8.891], [10.099, 4.475, 6.318], [7.648, 2.676, 0.075], [5.855, 13.417, 7.751], [6.892, 5.156, 6.781], [10.237, 0.254, 0.027], [4.177, 2.849, 1.108], [0.119, 13.945, 12.283], [1.457, 10.068, 1.926], [1.08, 6.679, 3.724], [8.289, 10.068, 3.124], [8.775, 8.408, 11.31], [1.003, 4.955, 10.541], [10.793, 8.056, 5.218], [12.476, 6.376, 12.2], [6.667, 10.199, 14.177], [8.937, 5.342, 13.817], [3.409, 5.468, 7.784], [1.206, 7.317, 11.324], [14.05, 11.649, 0.084], [2.439, 5.227, 13.761], [14.461, 7.18, 0.724], [3.607, 7.336, 6.139], [4.885, 11.09, 2.523]], "Se": [[6.401, 10.913, 4.322], [14.531, 14.056, 14.69], [9.578, 6.758, 6.869], [2.909, 7.448, 12.989], [5.448, 2.862, 3.18], [5.493, 1.747, 14.314], [2.049, 7.696, 1.773], [14.049, 8.147, 12.366], [11.215, 13.438, 1.539], [7.501, 11.66, 7.65], [5.07, 9.302, 1.026], [4.616, 3.628, 6.702], [7.872, 4.79, 1.099], [13.383, 0.667, 11.418], [8.07, 7.701, 2.881], [13.713, 6.295, 3.06], [1.193, 4.719, 8.159], [2.764, 11.074, 3.617], [4.149, 5.157, 0.588], [13.088, 2.141, 8.305], [13.003, 8.033, 6.113], [4.939, 10.562, 10.537], [7.611, 8.227, 9.221], [12.227, 4.151, 5.301], [1.406, 8.057, 5.599], [8.817, 10.812, 11.386], [0.283, 4.934, 14.64], [3.895, 12.77, 6.498], [8.175, 3.779, 5.155], [8.636, 3.152, 12.809], [1.825, 4.41, 3.957], [8.642, 1.112, 1.563], [4.979, 6.639, 4.311], [4.786, 9.172, 7.03]], "Te": [[6.814, 0.482, 6.225], [12.141, 11.37, 13.168], [1.537, 9.061, 9.429], [5.377, 12.48, 13.609], [0.251, 1.54, 4.945], [10.706, 6.963, 10.43], [14.566, 13.918, 3.814], [2.588, 3.392, 11.899], [13.312, 4.398, 10.772], [12.106, 1.928, 14.204], [12.987, 11.864, 6.877], [1.983, 1.591, 1.667], [12.5, 2.631, 1.989], [7.476, 7.517, 13.374], [5.983, 14.297, 10.207], [2.638, 14.309, 11.664], [11.477, 5.858, 14.518], [13.802, 10.659, 2.504], [4.299, 14.674, 4.795], [8.803, 14.111, 12.888], [10.564, 7.202, 2.793], [2.054, 0.831, 9.338], [11.156, 13.285, 8.686], [7.467, 3.723, 9.222], [0.559, 13.55, 8.118], [9.874, 0.542, 10.601], [1.528, 10.654, 14.18], [12.509, 9.456, 8.168], [10.903, 0.271, 5.142], [14.255, 11.548, 11.43], [4.565, 6.187, 9.958], [10.079, 10.553, 4.97], [8.68, 11.219, 0.814], [2.517, 13.878, 0.618], [5.33, 13.478, 1.406], [10.193, 3.288, 8.684]]}}, "run_times": ["melt and quench on a learned NEP in LAMMPS, and an anneal on PET-MAD-S 1.6, 6 runs (100 atoms): 1,313 to 1,369 s each on 4 vCPUs (AMD EPYC).", "r²SCAN+rVV10 relaxation in VASP, 6 runs (100 atoms): 339 to 1,335 s each on 16 vCPUs (AMD EPYC, Intel Xeon).", "r²SCAN response to a field in VASP, 4 runs (100 atoms): 1,326 to 4,994 s each on 16 vCPUs (AMD EPYC, Intel Xeon).", "r²SCAN+rVV10 force constants in VASP, 4 runs (100 atoms): 506 to 1,123 s each on 16 vCPUs (AMD EPYC, Intel Xeon).", "r²SCAN+rVV10 elastic constants in VASP, 6 runs (100 atoms): 893 to 1,297 s each on 16 vCPUs (AMD EPYC, Intel Xeon).", "HSE06 levels in VASP, 4 runs (100 atoms): 177 to 266 s each on 16 vCPUs (AMD EPYC).", "r²SCAN optical spectrum in VASP, 4 runs (100 atoms): 458 to 817 s each on 16 vCPUs (AMD EPYC, Intel Xeon)."]}